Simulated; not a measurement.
{"formula": "SrCa3Rh", "space_group": "Pm-3m", "property": "magnetic ground state among collinear orders", "method": {"name": "r²SCAN", "program": "dft", "known_error": "On metals with no moment on V to Ni or in an f shell in our tests, it told rightly whether a magnet has a net moment or is an antiferromagnet in 4 of 7, gave moments to 7 of 18 that have no magnetic order, and made weak magnets' moments several times too large. Its competing phases and elements may have used any of our builds. Put on one zero, their energies agreed within 0.13 meV per atom in nine of ten, but about one magnetic run in fifty ended in another state."}, "notes": ["The moments are spins alone, and a site's is that within a sphere whose radius is about 0.4 of its atom's shortest bond.", "The polarisation is averaged over about 0.1 eV."], "caution": "Some of these results are doubtful; see the notes after them.", "structure": {"cell": {"a": 5.649}, "sites": [["Sr", "1a", 0, 0, 0], ["Ca", "3c", 0, 0.5, 0.5], ["Rh", "1b", 0.5, 0.5, 0.5]], "relaxed_in": "r²SCAN", "starting_structure": "a calculated one from the Alexandria database"}, "values": {"magnetic_order": "ferromagnetic", "kind_of_order_is_decided_in_this_method": false, "net_moment_μB_per_formula_unit": 0.83, "magnetisation_T": 0.053, "site_moments_μB": {"Sr": 0.15, "Rh": 0.16}, "spin_polarisation_at_fermi_level_percent": 11}, "ground_state": {"method": "r²SCAN", "program": "dft", "energy_above_hull_meV_per_atom": 35}, "notes_on_the_results": {"notes": ["By their coarse meshes of k-points, the list's energies can be several meV off.", "The magnetic order is undecided, since a rougher run with opposed spins, which are slight within the atomic spheres, ended near or below parallel spins and wasn't followed up. The values are for the lowest of the other states. DFT often gives a metal weak moments that the real one lacks, so this one's may not be real.", "No state is clearly lower than this one, of those found from five collinear starts. The list's distances and energies, per Rh, are from rougher runs with fewer k-points, on the structure relaxed from parallel spins. With the two compared states relaxed and with the full k-points, the best other state lies 14.9 meV per Rh higher. Most of the moment lies outside the spheres of the atoms that count as magnetic, so these energies aren't couplings between those atoms' spins. One rougher run, whose opposed spins are slight within the atomic spheres, ended 3.2 meV per Rh above parallel spins, and isn't counted among the other states. So parallel spins may lead by less or not at all."]}}